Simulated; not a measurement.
{"formula": "NH4GaBP2O8(OH)", "space_group": "P2_1/c", "property": "relaxed structure and formation energy", "method": {"name": "r²SCAN", "program": "dft", "known_error": "On oxides and halides in our tests, it missed measured formation enthalpies by 0.07 eV per atom and volumes by 1% on average. Its competing phases and elements may have used any of our builds. Put on one zero, their energies agreed within 0.13 meV per atom in nine of ten, but about one magnetic run in fifty ended in another state."}, "notes": ["The hull is built from a list of measured and predicted phases of these elements, in the same method. Most of those were relaxed by a learned potential and then loosely by DFT, which in a few left the potential's cell as it was.", "The formation energy leaves out zero-point energy, which matters with so much hydrogen, and in our tests those of compounds rich in N–H bonds lay 0.06 to 0.19 eV per atom below their measured enthalpies.", "A label such as H1 counts that element's sites, in the structure's order.", "Our list of phases has no other structure of this formula, so none was compared.", "The gap in r²SCAN is typically 20 to 30% too narrow, by our tests."], "values": {"formation_energy_eV_per_atom": -1.805, "energy_above_hull_meV_per_atom": 0, "cohesive_energy_eV_per_atom": 4.85, "band_gap_eV": 5.71, "gap_is_direct": true, "least_direct_gap_eV": 5.71, "density_g_per_cm3": 2.79, "volume_Å3_per_atom": 9.55, "magnetic_order": "none", "dimensions_of_bonding": 3, "is_polar": false, "nearest_neighbours_Å": {"H–O": 0.96, "N–H": 1.02, "B–O": 1.46, "P–O": 1.51, "Ga–O": 1.92}, "neighbours": {"N": "4 H (1 at 1.02, 2 at 1.03 and 1 at 1.04 Å)", "H1 and H4": "1 N at 1.02 to 1.03 Å, facing 1 O at 2.03 to 2.16 Å (N–H···O 148 to 167°)", "H2 and H3": "1 N at 1.03 to 1.04 Å, facing 1 O at 1.79 to 1.92 Å (N–H···O 163 to 176°)", "H5": "1 O at 0.96 Å, facing 1 O at 2.66 Å (O–H···O 120°)", "Ga": "6 O at 1.92 to 2.04 Å [GaO₆ octahedron, angles 84 to 98°]", "B": "4 O (2 at 1.46, 1 at 1.47 and 1 at 1.48 Å)", "P1 and P2": "4 O at 1.51 to 1.57 Å", "O1, O2, O3, O6 and O7": "1 P at 1.51 to 1.53 Å and 1 Ga at 1.92 to 2.00 Å (P–O–Ga 129 to 143°)", "O4, O8 and O9": "1 B at 1.46 to 1.47 Å and 1 P at 1.55 to 1.57 Å (B–O–P 122 to 133°)", "O5": "1 H at 0.96 Å, 1 B at 1.48 Å and 1 Ga at 2.04 Å (B–O–Ga 120°)"}, "lowest_mixture_of_other_formulas": [{"formula": "(NH4)3Ga2(PO4)3", "space_group": "C2/c", "share_of_atoms": 0.518, "formation_energy_eV_per_atom": -1.47, "structure_is_from": "the Materials Project"}, {"formula": "BPO4", "space_group": "I-4", "share_of_atoms": 0.206, "formation_energy_eV_per_atom": -2.48, "structure_is_from": "the Materials Project"}, {"formula": "GaPO4·H2O", "space_group": "C2/c", "share_of_atoms": 0.182, "formation_energy_eV_per_atom": -1.905, "structure_is_by_analogy": true}, {"formula": "NH4B6PO10(OH)4·H2O", "space_group": "P-1", "share_of_atoms": 0.067, "formation_energy_eV_per_atom": -1.83}, {"formula": "NH4B3O5", "space_group": "C2/c", "share_of_atoms": 0.026, "formation_energy_eV_per_atom": -1.757, "structure_is_from": "the Materials Project"}], "energy_above_that_mixture_meV_per_atom": -16}, "structure": {"cell": {"a": 9.398, "b": 8.274, "c": 9.619, "beta": 103.88}, "sites": [["N", "4e", 0.1747, 0.0967, 0.0651], ["H", "4e", 0.1043, 0.1875, 0.0201], ["H", "4e", 0.1421, 0.0512, 0.153], ["H", "4e", 0.175, 0.0057, -0.0076], ["H", "4e", 0.2777, 0.1426, 0.1017], ["H", "4e", 0.3928, 0.074, 0.5], ["Ga", "4e", 0.2082, 0.6544, 0.9345], ["B", "4e", 0.3318, 0.0617, 0.6933], ["P", "4e", 0.074, 0.5599, 0.2048], ["P", "4e", 0.4174, 0.7403, 0.7247], ["O", "4e", 0.0767, 0.5137, 0.8036], ["O", "4e", 0.0804, 0.661, 0.0736], ["O", "4e", 0.1124, 0.6545, 0.3457], ["O", "4e", 0.1866, 0.083, 0.7201], ["O", "4e", 0.3083, 0.0468, 0.5356], ["O", "4e", 0.3504, 0.6289, 0.817], ["O", "4e", 0.3535, 0.7157, 0.566], ["O", "4e", 0.4076, 0.5799, 0.2682], ["O", "4e", 0.4137, 0.2091, 0.7413]], "relaxed_in": "r²SCAN", "before_relaxation": {"source": "a measured one from the Crystallography Open Database", "space_group": "P2_1/c", "cell": {"a": 9.281, "b": 8.292, "c": 9.564, "beta": 102.65}, "sites": [["N", "4e", 0.1793, 0.1023, 0.0554], ["H", "4e", 0.0846, 0.1844, 0.0067], ["H", "4e", 0.1937, 0.0378, 0.0994], ["H", "4e", 0.2328, 0.056, 0.0189], ["H", "4e", 0.2661, 0.1296, 0.0906], ["H", "4e", 0.3548, 0, 0.4688], ["Ga", "4e", 0.2098, 0.6525, 0.9299], ["B", "4e", 0.3351, 0.0617, 0.6928], ["P", "4e", 0.0724, 0.5648, 0.2027], ["P", "4e", 0.4193, 0.7393, 0.7166], ["O", "4e", 0.0798, 0.5047, 0.8083], ["O", "4e", 0.0846, 0.6661, 0.0726], ["O", "4e", 0.1083, 0.6596, 0.3438], ["O", "4e", 0.1844, 0.0782, 0.7173], ["O", "4e", 0.3177, 0.0476, 0.5357], ["O", "4e", 0.344, 0.6262, 0.801], ["O", "4e", 0.3618, 0.7212, 0.5572], ["O", "4e", 0.4079, 0.5837, 0.2646], ["O", "4e", 0.4128, 0.2063, 0.7469]]}}, "measured": ["The calculation began from the structure of COD 8100653 (Li et al., Zeitschrift für Kristallographie - New Crystal Structures, 2002, doi:10.1524/ncrs.2002.217.2.165)."], "notes_on_the_results": {"notes": ["DFT reaches this structure both by itself and after a learned potential has taken the relaxation's first steps. No distortion of lower symmetry was looked for, except any that an order of spins or orbitals brings, so the crystal may be unstable against one.", "Through its 6 O, Ga shares corners with 1 B and 5 P. Through its 4 O, B shares corners with 1 Ga and 3 P. Through its 4 O, P1 shares corners with 3 Ga and 1 B. Through its 4 O, P2 shares corners with 2 Ga and 2 B. That count leaves out N.", "The formation energy is relative to N₂ molecules, H₂ molecules, α-Ga, α-rhombohedral B, black P (measured enthalpies usually start from red P or else from white P, which lies higher) and O₂ molecules.", "The relaxed crystal is itself among the listed phases, one from the Materials Project, and the Materials Project or the COD lists a sample in its space group.", "No moments survive from a start with parallel spins.", "The band gap is direct, at Γ."]}, "run_times": {"relaxation_and_ground_state": ["The learned potential PET-MAD, first guess at the structure, which DFT may not use (76 atoms): 27 s on 4 vCPUs (Intel Xeon).", "r²SCAN single point, 2 runs (76 atoms, 18 k-points, spin-polarised): 18 to 19 s each on 16 vCPUs (AMD EPYC).", "r²SCAN relaxation, 4 runs (76 atoms): from 14 s (12 k-points, 3 steps) to 33 s (18 k-points, 9 steps) on 16 vCPUs (AMD EPYC), summing to 99 s.", "r²SCAN single point with band energies, 2 runs (76 atoms, 18 k-points): 15 s (bands at 21 k-points) and 34 s (bands at 47 k-points) on 16 vCPUs (AMD EPYC).", "Together these used 51 vCPU-minutes."]}}